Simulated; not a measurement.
{"formula": "PdS", "space_group": "P4_2/m", "property": "relaxed structure and ground state", "method": {"name": "PBE+D3", "program": "dft", "in_general": "The crystal is relaxed with density functional theory in a plane-wave PAW code, using PBE+D3, with spin. That is PBE, a GGA functional, with the D3(BJ) correction for dispersion forces. DFT starts from a learned potential's guess (PET-MAD or PET-OMat) where that lies near the starting structure, and from the starting structure too where the guess goes far. A few collinear magnetic orders are tried wherever a moment survives, and the relaxation keeps the starting symmetry unless such an order lowers it. All this is at 0 K, for perfectly ordered crystals, without zero-point energy, spin–orbit coupling or a Hubbard U."}, "structure": {"cell": {"a": 6.428, "c": 6.603}, "sites": [["Pd", "2c", 0, 0.5, 0], ["Pd", "2e", 0, 0, 0.25], ["Pd", "4j", 0.4709, 0.2581, 0], ["S", "8k", 0.1946, 0.3067, 0.2286]], "relaxed_in": "PBE+D3", "starting_structure": "a measured one from the Crystallography Open Database", "before_relaxation": {"space_group": "P4_2/m", "cell": {"a": 6.429, "c": 6.611}, "sites": [["Pd", "2c", 0, 0.5, 0], ["Pd", "2e", 0, 0, 0.25], ["Pd", "4j", 0.4678, 0.2571, 0], ["S", "8k", 0.1936, 0.3075, 0.229]]}}, "values": {"volume_Å3_per_atom": 17.05, "density_g_per_cm3": 6.74, "formation_energy_eV_per_atom": -0.409, "band_gap_eV": 0.0, "magnetic_order": "none"}, "measured": ["Measured at an unlisted temperature: a = 6.429 Å and c = 6.611 Å (Brese et al., Acta Crystallographica C, 1985; COD 9013399). The relaxed volume is 0.1% smaller. In the measured cell, the relaxed fractional coordinates put every atom within 0.03 Å of its measured place."], "notes_on_the_results": {"notes": ["Relaxed PdS: space group P4_2/m, 16 atoms in the primitive cell, 17.05 Å³ per atom, 6.74 g/cm³", "Neighbours: Pd1 has 8 S (4 at 2.32 and 4 at 3.31 Å) [PdS₄ square, angles 81 to 99°]. Pd2 has 4 S at 2.34 Å [PdS₄ square]. Pd3 has 4 S (2 at 2.33 and 2 at 2.35 Å) [PdS₄ square, angles 80 to 101°]. S has 5 Pd (4 at 2.32 to 2.35 and 1 at 3.31 Å). The shortest Pd–Pd distance is 3.13 Å.", "Formation energy: −0.409 eV per atom, from fcc Pd (space group Fm-3m) and orthorhombic S₈ (space group Fddd).", "Magnetism: no moments. No lower state came from starting with parallel spins.", "Band gap (PBE+D3): none, or under 0.05 eV, as the valence and conduction bands touch or nearly do. They are at most 0.04 eV apart, and the search goes no further. The density of states at the Fermi level, averaged over about 0.1 eV, is under 0.02 per eV per atom."]}, "run_times": {"this_calculation": ["PBE+D3 single point, 5 runs (16 atoms): from 6 s (36 k-points, spin-polarised) to 15 s (320 k-points) on 4 vCPUs (AMD EPYC), summing to 51 s.", "PBE+D3 relaxation (16 atoms, 128 k-points, 5 steps): 6 s on 16 vCPUs (AMD EPYC).", "PBE+D3 single point with band energies, 2 runs (16 atoms, 180 k-points): 15 s (bands at 123 k-points) and 27 s (bands at 411 k-points) on 16 vCPUs (Intel Xeon).", "PBE+D3 single point with band energies (16 atoms, 180 k-points, bands at 12 k-points): 9 s on 4 vCPUs (AMD EPYC).", "s-dftd3, D3 dispersion energies at several volumes (16 atoms): 1 s on 4 vCPUs (Intel Xeon).", "Together these used 17 vCPU-minutes."]}}